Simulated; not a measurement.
{"formula": "NaEuHfNbO6", "space_group": "F-43m", "property": "band gap", "method": {"name": "HSE06, without phonons or spin–orbit coupling", "program": "our DFT code", "known_error": "In our tests on three rock-salt chalcogenides of divalent europium, HSE06's gap was 1 to 1.5 eV narrower than the measured one, and we have no test on its other compounds."}, "notes": ["With divalent europium this gap depends on the code: VASP's is usually about 0.3 eV narrower than our DFT code's.", "HSE06 with spin–orbit coupling isn't set up here for magnets.", "The remaining notes are on the crystal's structure and ground state.", "r²SCAN can make the volume of a compound of divalent Eu 5% too small.", "r²SCAN puts europium's filled 4f states too high, so the real gap may be much wider than r²SCAN's.", "r²SCAN can choose the wrong magnetic order, or give one to a crystal that really has none."], "caution": "The crystal's structure or ground state is in some doubt; see the notes after the results.", "structure": {"cell": {"a": 8.07}, "sites": [["Na", "4a", 0, 0, 0], ["Eu", "4b", 0.5, 0.5, 0.5], ["Hf", "4c", 0.25, 0.25, 0.25], ["Nb", "4d", 0.75, 0.75, 0.75], ["O", "24g", 0.5048, 0.25, 0.25]], "relaxed_in": "r²SCAN", "starting_structure": "a calculated one from the Materials Project"}, "values": {"band_gap_eV": 1.57, "gap_type": "direct", "valence_top_at": "Γ", "conduction_bottom_at": "Γ", "least_direct_gap_eV": 1.57, "band_gap_with_spin_orbit_eV": null}, "ground_state": {"method": "r²SCAN", "program": "our DFT code", "energy_above_hull_meV_per_atom": 29, "band_gap_eV": 0.09, "band_gap_with_spin_orbit_eV": 0.0, "magnetic_order": "ferromagnetic", "kind_of_order_is_decided_in_this_method": false}, "notes_on_the_results": {"notes": ["Both edges belong to the majority spin.", "The remaining notes are on the crystal's structure and ground state.", "The magnetic order is undecided, since the lowest states are too close to rank with confidence."]}, "run_times": {"this_property": ["Our DFT code, HSE06 single point (10 atoms, 4×4×4 k-mesh, spin-polarised): 17 s on 16 vCPUs (Intel Xeon)."]}}